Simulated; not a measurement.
{"property": "binding of a point defect to a dislocation", "host": "GaN", "host_structure": "wurtzite", "dislocation": "threading screw (c-type) dislocation", "burgers_vector": "[0001], 5.18 Å long", "line": "[0001]", "form": "a bonding that the learned potential proposed", "defect": "Y in place of Ga", "series": ["Substitutes for Ga, and its vacancy, at the threading screw (c-type) dislocation in GaN, by defect", "Y in place of Ga at the dislocations of GaN, by dislocation"], "definition": "The defect's energy in the perfect crystal less that at its best place found at the core, each over the same cell without it, so that a positive value means attraction. The defect is defined by the atoms added and removed, and may take any shape. The main value has the Fermi level at the middle of each method's own gap, and on each side the charge that HSE06 makes stable there, among those found. The cores' own bands keep their filling.", "cell": "A periodic cell of 672 atoms, 10.4 Å long along the line, has two straight dislocations of opposite sign. Each lies 18 Å from the nearest other, and the cell was strained to cancel its mean stress, except along the line. One dislocation takes the defect.", "method": "Plane-wave PAW DFT in our DFT code, at 0 K, with no vibrations or spin–orbit coupling. Every run has a cutoff of 330 eV (the middle of its fade, and below the program's default for many elements) and Gaussian smearing of 0.01 eV. r²SCAN relaxed the structures, at its own lattice. The values in HSE06 and a dielectric-dependent r²SCAN hybrid (18.4% exact exchange, which is 1/ε∞ in r²SCAN) are single points on those. Each supercell's energy follows our DFT code's search for lower electronic states, magnetic ones included. The reference is a perfect supercell of 672 atoms with the same length along the line. Forces are under 0.02 eV/Å, at the k-point (¼, ¼, ¼). Charged cells have Kumagai and Oba's correction, with r²SCAN's static permittivity (a mean of 9.9), and the two cells are aligned by the potential at the atoms farthest from the cores. A charge counts only where our own test finds its carriers bound to the defect, and not spread through the cell or along a core. A carrier that only a hybrid's own relaxation would trap is missed.", "search": "At the core the learned potential PET-MAD made 62 relaxations, from unlike sites and from random leaps. At each charge of the main search another learned potential relaxed 42 starts. DFT relaxed 31 structures: the lowest of those and some sites picked for their strain or bonding, and at other charges its own lowest and some with a bond opened. The perfect crystal was searched likewise, with 3 in DFT.", "known_errors": "This kind of calculation missed its small check against measurements. In Si, r²SCAN binds neutral O 44% and neutral B 90% more strongly than measured, and neutral Au 53% more weakly, though measurements average over sites. A weaker check of sites, mostly against images of nitride alloys, passed with 9 of 10: in eight cases in GaN, AlN and diamond (four from one experiment) r²SCAN puts the solute on the observed side of the core, as its size alone would, and in GaN it picks the dislocation that gathers more Al, but not the one that gathers more Mg. Binding energies in other hosts, and the charge levels, are unchecked. In 15 repeats, a cell with 1.8 times the atoms changed r²SCAN's binding by 0.025 eV (3%) on average, and by up to 0.08 eV (20%) for a charged dopant in GaAs. In 5, a longer line changed it by 0.016 eV (1%) on average. In 29 random cases, two searches from different seeds, one twice as wide and neither with exchanges of atoms, gave main values within 0.05 eV in 25. For a vacancy and an interstitial in SiC they differed by 0.6 and 0.7 eV (19 and 66%). In 6 cases the energy at some charge differed by over 0.1 eV, so the other charges and the levels are less sure. On 67 bindings in 14 semiconductors, r²SCAN in VASP differed by 0.024 eV (2%) on average, and at most by 0.18 eV (43%), for Cu in InP. That leaves out five in which VASP ended in another spin state, and those in which it gave no value. In 58 tests of r²SCAN, PBEsol and RPBE on small cells, these settings gave forces within 0.5% of those at 600 eV with the default cores.", "charge": {"at_the_core": 0, "in_the_perfect_crystal": 0}, "binding_energy_eV": {"r²SCAN": 1.56, "HSE06": 1.54, "dielectric-dependent r²SCAN hybrid": 1.61}, "agreement": "All find attraction. They span 0.07 eV, or 4% of their mean size.", "by_charge": {"+2": {"r²SCAN at the core": "5 N at 2.20–2.68 Å, 0.0 μB, but not stable while the clean core is neutral, so the core itself may hold these carriers", "r²SCAN in the perfect crystal": "leaves holes in a band"}, "+1": {"r²SCAN at the core": "4 N at 2.22–2.30 Å, 1.0 μB", "r²SCAN in the perfect crystal": "not calculated"}, "0": {"r²SCAN at the core": "4 N + 1 Ga at 2.23–2.70 Å, 0.0 μB", "r²SCAN in the perfect crystal": "4 N at 2.18–2.21 Å, 0.0 μB", "binding_eV": {"r²SCAN": 1.56, "HSE06": 1.54}}, "−1": {"r²SCAN at the core": "5 N + 1 Ga at 2.22–2.68 Å, 1.0 μB, and metastable, as freeing carriers to a band gains 0.07 eV", "r²SCAN in the perfect crystal": "not calculated"}, "−2": {"r²SCAN at the core": "5 N + 1 Ga at 2.23–2.67 Å, 0.0 μB", "r²SCAN in the perfect crystal": "leaves electrons in a band"}}, "charge_levels": {"about": "Transitions between the charges that count, in eV above the perfect crystal's valence edge, so with no shallow, hydrogen-like ones. HSE06 has only the charges that r²SCAN makes stable in or near its gap, at the core or in the crystal. The core's are given only within the window in which the clean core stays neutral, as judged by the clean array's bands and by opening a bond to trap two carriers, with like trials of one.", "r²SCAN": {"crystal's_gap": 2.37, "in_the_perfect_crystal": "none found", "window": [1.02, 2.25], "at_the_core": "none found", "binding_eV_with_the_Fermi_level_at_the_window's_ends": [1.56, 1.56]}, "HSE06": {"crystal's_gap": 3.21, "in_the_perfect_crystal": "none found", "window": [1.36, 3.07], "at_the_core": {"+1/0": 1.42, "0/−2": 2.93}, "binding_eV_with_the_Fermi_level_at_the_window's_ends": [1.6, 1.82]}}, "by_place": {"about": "r²SCAN's binding at each unlike place that it relaxed, with the charge 0 there and in the perfect crystal.", "columns": ["x from the core's middle (Å)", "y", "the clean site's volume (% over the crystal's)", "nearest atoms", "binding (eV)"], "rows": [[1.8, 1.7, 2.4, "4 N + 1 Ga at 2.23–2.70 Å", 1.56], [0.2, -2.2, 4.3, "4 N at 2.19–2.31 Å", 1.4], [-2.7, -0.3, 0.9, "5 N + 1 Ga at 2.23–2.77 Å", 1.34], [1.6, 0.0, -2.9, "5 N + 1 Ga at 2.24–2.77 Å", 1.3], [1.7, 0.0, -2.9, "5 N + 1 Ga at 2.22–2.77 Å", 0.83], [-10.8, -8.9, 0.0, "4 N at 2.18–2.21 Å", 0.0, "between the dislocations"], [1.8, -3.5, -3.5, "4 N at 2.14–2.20 Å", -0.2], [-0.1, -0.9, 9.0, "6 N + 2 Ga at 2.26–2.79 Å", -0.73]]}, "structures_in_r²SCAN": {"about": "Of the main states. Atoms are given in Å from the guest, with z along the line, and at the core y normal to {1-100}. The crystal's nearest neighbours are 1.95 Å apart. A Löwdin charge depends on its basis, and suits only a comparison of the two places.", "clean_core": {"period_ang": 5.18, "in_5.18_ang_of_line": {"rings_of_3_4_5_or_7_atoms": {"4": 2, "7": 12}, "atoms_without_their_four_usual_neighbours": {"Ga bonded to 1 Ga and 3 N": 2, "N bonded to 3 Ga and 1 N": 2}}, "shortest_and_longest_bonds_ang": {"Ga–N": [1.88, 2.18], "Ga–Ga": [2.25, 2.25], "N–N": [1.48, 1.48]}, "least_and_greatest_bond_angle_deg": [73, 135]}, "at_the_core": {"ang_from_the_core's_middle": 2.5, "clean_site's_Voronoi_volume_percent_over_the_crystal's": 2.4, "clean_site's_neighbours": {"N": 4}, "electron's_potential_energy_at_the_clean_site_over_the_far_atoms'_eV": -0.43, "nearest_atoms": "4 N + 1 Ga at 2.23–2.70 Å", "ang_off_its_site": 0.37, "host_atoms_that_moved_over_0.3_bonds": 0, "Lowdin_charge_e": 1.14, "moment_added_to_the_cell_muB": 0.0, "atoms": ["Y 0.00 0.00 0.00", "N -1.74 1.38 0.16", "N 1.67 1.39 -0.56", "N 0.06 -1.86 -1.31", "N -0.08 0.58 2.27", "Ga 0.16 -1.28 2.38", "Ga -1.72 1.42 -1.78", "N 1.57 -2.15 1.29", "N 0.00 0.47 -2.96", "N -1.64 -2.07 1.43", "Ga 1.68 -2.52 -0.75", "Ga 3.25 0.40 -0.17", "Ga 1.66 1.33 -2.49", "Ga 1.60 1.36 2.72", "Ga -3.15 0.46 1.32", "Ga 0.11 -1.45 -3.15"]}, "in_the_perfect_crystal": {"nearest_atoms": "4 N at 2.18–2.21 Å", "ang_off_its_site": 0.07, "host_atoms_that_moved_over_0.3_bonds": 0, "Lowdin_charge_e": 1.07, "moment_added_to_the_cell_muB": 0.0, "relaxation_volume_from_the_cell's_pressure_ang3": 11.4, "atoms": ["Y 0.00 0.00 0.00", "N 1.81 -1.04 -0.64", "N -1.81 -1.04 -0.64", "N 0.00 2.09 -0.64", "N 0.00 0.00 2.21", "N 0.00 0.00 -3.08", "Ga -1.65 -0.95 -2.56", "Ga 1.65 -0.95 -2.56", "Ga 0.00 1.91 -2.56", "Ga 3.26 -0.02 0.07", "Ga -3.26 -0.02 0.07", "Ga 1.64 -2.81 0.07", "Ga -1.61 2.83 0.07", "Ga 1.61 2.83 0.07", "Ga -1.65 -2.81 0.07", "Ga 0.00 1.86 2.72", "Ga -1.61 -0.93 2.72", "Ga 1.61 -0.93 2.72"]}}, "run_times": ["r²SCAN relaxation of the host alone in the dipole's cell, with a search for lower electronic states, in our DFT code (672 atoms): 733 s on 32 vCPUs (AMD EPYC).", "a search of a defect's sites and shapes, with the learned potential PET-MAD, 2 runs (672 atoms): 220 to 293 s each on 16 vCPUs (AMD EPYC).", "r²SCAN relaxation of the defect in the dipole's cell, with a search for lower electronic states, in our DFT code, 30 runs (672 atoms): 47 to 443 s each on one H100.", "relaxations with a learned potential, and not DFT, 8 runs (672 atoms): 5 to 16 s each on one shared H100.", "r²SCAN relaxation of the defect in the dipole's cell, with a search for lower electronic states, in our DFT code (672 atoms): 2,572 s on 32 vCPUs (AMD EPYC 9755).", "r²SCAN relaxation of the host after the guest has left, in the dipole's cell, with a search for lower electronic states, in our DFT code, 3 runs (672 atoms): 46 to 50 s each on one H100.", "HSE06 single point of the defect in the dipole's cell, with a search for lower electronic states, in our DFT code, 4 runs (672 atoms): 85 to 104 s each on one H100.", "HSE06 single point of the host alone in the dipole's cell, with a search for lower electronic states, in our DFT code (672 atoms): 83 s on one H200.", "r²SCAN relaxation of carriers that the clean core traps, in the dipole's cell, with a search for lower electronic states, in our DFT code, 8 runs (672 atoms): 875 to 9,835 s each on 32 vCPUs (AMD EPYC, AMD EPYC 9755, Intel Xeon).", "HSE06 single point of carriers that the clean core traps, in the dipole's cell, with a search for lower electronic states, in our DFT code (672 atoms): 83 s on one H200.", "HSE06 single point of carriers that the clean core traps, in the dipole's cell, with a search for lower electronic states, in our DFT code, which lacked memory, which ended unfinished, 2 runs: 1,740 to 2,451 s each on 60 vCPUs (AMD EPYC).", "HSE06 single point of carriers that the clean core traps, in the dipole's cell, with a search for lower electronic states, in our DFT code, 2 runs (672 atoms): 4,085 to 4,305 s each on 32 vCPUs (Intel Xeon).", "dielectric-dependent r²SCAN hybrid single point of the defect in the dipole's cell, with a search for lower electronic states, in our DFT code (672 atoms): 110 s on one H100.", "dielectric-dependent r²SCAN hybrid single point of the host alone in the dipole's cell, with a search for lower electronic states, in our DFT code (672 atoms): 111 s on one H100.", "r²SCAN relaxation of the host alone in the perfect supercell, with a search for lower electronic states, in our DFT code (672 atoms): 531 s on 32 vCPUs (AMD EPYC).", "r²SCAN relaxation of the defect in the perfect supercell, with a search for lower electronic states, in our DFT code, 3 runs (672 atoms): 46 to 56 s each on one H100.", "HSE06 single point of the defect in the perfect supercell, with a search for lower electronic states, in our DFT code (672 atoms): 81 s on one H100.", "HSE06 single point of the host alone in the perfect supercell, with a search for lower electronic states, in our DFT code (672 atoms): 81 s on one H100.", "dielectric-dependent r²SCAN hybrid single point of the defect in the perfect supercell, with a search for lower electronic states, in our DFT code (672 atoms): 105 s on one H100.", "dielectric-dependent r²SCAN hybrid single point of the host alone in the perfect supercell, with a search for lower electronic states, in our DFT code (672 atoms): 99 s on one H200."]}